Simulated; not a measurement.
{"formula": "MgAlON", "space_group": "Pca2_1", "property": "phonon spectrum", "method": {"name": "harmonic phonons by finite displacements in r²SCAN", "program": "The DFT code for the forces and phonopy 4.13 for the interpolation, with our own scripts for the force constants and sums", "known_error": "In our tests of r²SCAN on insulators without moments, the highest optical frequency at Γ, without any longitudinal shift, was typically 1.3% from the measured one (91 crystals) and the entropy at 298 K 1.2% (62), with nine in ten within about 6 and 4%, but one soft polar mode was 30% too low."}, "notes": ["The force constants are from frozen waves at 12 distinct wavevectors, on a superlattice that is at least 11 Å across.", "The LO–TO splitting is from Born charges and ε∞ found by perturbation theory with r²SCAN.", "The optical frequencies at Γ are without the shift of the longitudinal modes.", "The sums over the modes are given whether or not the crystal survives to each temperature, and leave out anharmonicity and thermal expansion.", "An instability between the calculated wavevectors could be missed, as could a weak one to a uniform strain.", "The Debye temperature is that of a Debye spectrum with the same mean frequency, and can lie far from the usual one, which rests on the sound waves.", "The dispersion's lines are in the reciprocal axes of the conventional cell, and run from Γ up to the wave that doubles the primitive cell. A point with * is interpolated, which is least sure for the lowest branches, and can make a real mode imaginary. At ζ = 0 the longitudinal modes have their shift for that direction.", "Wavevectors q are in the reciprocal axes of the conventional cell.", "The remaining notes are on the crystal's structure and ground state.", "The gap in r²SCAN is typically 20 to 30% too narrow, by our tests."], "values": {"has_imaginary_modes": false, "highest_frequency_cm-1": 879, "optical_frequencies_at_gamma_cm-1": [181, 204, 210, 253, 258, 270, 272, 280, 298, 347, 363, 367, 377, 380, 394, 401, 424, 434, 448, 466, 468, 473, 481, 485, 502, 507, 508, 545, 546, 575, 577, 582, 591, 607, 616, 650, 655, 690, 706, 715, 724, 724, 748, 748, 770], "highest_longitudinal_frequency_at_gamma_cm-1": 879, "frequencies_at_zone_boundary_cm-1": {"q = (0, 1/2, 0)": [121, 126, 143, 150, 211, 252, 259, 275, 278, 296, 307, 314, 327, 331, 342, 368, 371, 391, 399, 417, 421, 446, 455, 459, 468, 476, 490, 508, 512, 520, 520, 531, 590, 590, 595, 615, 618, 624, 664, 682, 705, 715, 716, 746, 746, 747, 756, 826], "q = (1/2, 0, 0)": [134, 134, 162, 162, 186, 186, 259, 259, 269, 269, 290, 290, 303, 303, 358, 358, 378, 378, 420, 420, 440, 440, 467, 467, 488, 488, 502, 502, 520, 520, 537, 537, 581, 581, 585, 585, 628, 628, 649, 649, 696, 696, 722, 722, 744, 744, 839, 839], "q = (0, 0, 1/2)": [143, 143, 152, 152, 192, 192, 204, 204, 254, 254, 266, 266, 319, 319, 334, 334, 348, 348, 448, 448, 467, 467, 469, 469, 501, 501, 521, 521, 523, 523, 551, 551, 580, 580, 590, 590, 631, 631, 663, 663, 695, 695, 713, 713, 757, 757, 826, 826], "q = (0, 1/2, 1/2)": [170, 170, 191, 191, 215, 215, 219, 219, 251, 251, 262, 262, 327, 327, 365, 365, 366, 366, 378, 378, 455, 455, 469, 469, 487, 487, 502, 502, 521, 521, 549, 549, 600, 600, 603, 603, 612, 612, 680, 680, 710, 710, 712, 712, 770, 770, 814, 814], "q = (1/2, 1/2, 0)": [178, 178, 197, 197, 218, 218, 227, 227, 283, 283, 303, 303, 336, 336, 356, 356, 375, 375, 408, 408, 427, 427, 439, 439, 477, 477, 498, 498, 512, 512, 522, 522, 596, 596, 603, 603, 611, 611, 666, 666, 700, 700, 741, 741, 753, 753, 816, 816], "q = (1/2, 1/2, 1/2)": [186, 186, 186, 186, 242, 242, 242, 242, 274, 274, 274, 274, 297, 297, 297, 297, 405, 405, 405, 405, 444, 444, 444, 444, 480, 480, 480, 480, 525, 525, 525, 525, 599, 599, 599, 599, 670, 670, 670, 670, 706, 706, 706, 706, 796, 796, 796, 796], "q = (1/2, 0, 1/2)": [194, 194, 194, 194, 212, 212, 212, 212, 258, 258, 258, 258, 283, 283, 283, 283, 380, 380, 380, 380, 478, 478, 478, 478, 515, 515, 515, 515, 537, 537, 537, 537, 593, 593, 593, 593, 643, 643, 643, 643, 702, 702, 702, 702, 804, 804, 804, 804]}, "dispersion_cm-1": {"(ζ, 0, 0)": {"ζ = 0": [0, 0, 0, 181, 204, 210, 253, 258, 270, 272, 281, 299, 347, 363, 367, 377, 380, 394, 401, 424, 435, 448, 466, 468, 476, 481, 485, 507, 508, 528, 546, 554, 577, 582, 589, 591, 607, 621, 650, 655, 690, 715, 724, 724, 745, 748, 770, 879], "ζ = 1/4*": [73, 82, 145, 171, 210, 229, 230, 239, 255, 265, 267, 296, 329, 347, 364, 367, 382, 402, 414, 416, 436, 450, 454, 472, 482, 485, 488, 508, 520, 524, 538, 545, 581, 582, 586, 588, 608, 630, 649, 652, 691, 707, 722, 726, 744, 745, 797, 869], "ζ = 1/2": [134, 134, 162, 162, 186, 186, 259, 259, 269, 269, 290, 290, 303, 303, 358, 358, 378, 378, 420, 420, 440, 440, 467, 467, 488, 488, 502, 502, 520, 520, 537, 537, 581, 581, 585, 585, 628, 628, 649, 649, 696, 696, 722, 722, 744, 744, 839, 839]}, "(0, ζ, 0)": {"ζ = 0": [0, 0, 0, 181, 204, 210, 253, 258, 270, 272, 280, 299, 349, 363, 367, 377, 380, 395, 401, 424, 434, 448, 467, 468, 473, 483, 485, 502, 507, 508, 545, 567, 575, 577, 582, 607, 616, 645, 655, 690, 702, 706, 715, 724, 748, 748, 753, 835], "ζ = 1/4*": [65, 67, 122, 194, 199, 225, 237, 252, 274, 297, 311, 316, 318, 344, 348, 382, 386, 390, 397, 421, 427, 448, 462, 467, 467, 480, 483, 505, 509, 511, 540, 548, 582, 585, 586, 613, 621, 625, 663, 684, 705, 714, 715, 735, 747, 748, 753, 831], "ζ = 1/2": [121, 126, 143, 150, 211, 252, 259, 275, 278, 296, 307, 314, 327, 331, 342, 368, 371, 391, 399, 417, 421, 446, 455, 459, 468, 476, 490, 508, 512, 520, 520, 531, 590, 590, 595, 615, 618, 624, 664, 682, 705, 715, 716, 746, 746, 747, 756, 826]}, "(0, 0, ζ)": {"ζ = 0": [0, 0, 0, 181, 204, 210, 253, 261, 270, 272, 280, 299, 347, 363, 367, 377, 380, 394, 402, 424, 434, 466, 468, 473, 481, 485, 493, 502, 508, 510, 545, 546, 575, 577, 591, 597, 607, 616, 650, 663, 706, 715, 724, 724, 748, 748, 770, 867], "ζ = 1/4": [80, 86, 155, 188, 192, 204, 205, 224, 225, 282, 290, 292, 313, 322, 327, 361, 372, 411, 427, 430, 452, 460, 463, 481, 496, 499, 509, 513, 514, 525, 530, 548, 577, 582, 589, 594, 614, 627, 655, 656, 704, 708, 713, 720, 752, 767, 778, 857], "ζ = 1/2": [143, 143, 152, 152, 192, 192, 204, 204, 254, 254, 266, 266, 319, 319, 334, 334, 348, 348, 448, 448, 467, 467, 469, 469, 501, 501, 521, 521, 523, 523, 551, 551, 580, 580, 590, 590, 631, 631, 663, 663, 695, 695, 713, 713, 757, 757, 826, 826]}}, "density_of_states": {"bin_width_cm-1": 50, "percent_of_modes": [0, 1, 2, 6, 8, 8, 7, 6, 6, 12, 10, 7, 7, 5, 7, 4, 3, 0]}, "mean_frequency_cm-1": 466, "mean_frequency_by_element_cm-1": {"Mg": 351, "Al": 442, "O": 463, "N": 610}, "debye_temperature_of_the_mean_frequency_K": 895, "widest_gap_cm-1": 8, "branch_groups": [{"branches": 32, "range_cm-1": [0, 567], "kinetic_energy_percent": {"Mg": 36, "O": 28, "Al": 27}}, {"branches": 16, "range_cm-1": [575, 879], "kinetic_energy_percent": {"N": 56, "Al": 21, "O": 19}}], "zero_point_energy_meV_per_atom": 86.7, "vibrational_free_energy_meV_per_atom": {"50 K": 87, "100 K": 86, "200 K": 82, "298 K": 72, "600 K": 11, "1000 K": -124}, "vibrational_entropy_J_per_K_mol_atoms": {"50 K": 0.2, "100 K": 1.6, "200 K": 6.8, "298 K": 12.4, "600 K": 26.2, "1000 K": 38.0}, "isochoric_heat_capacity_J_per_K_mol_atoms": {"50 K": 0.7, "100 K": 4.0, "200 K": 11.5, "298 K": 16.5, "600 K": 22.2, "1000 K": 23.9}, "isochoric_specific_heat_at_298_K_J_per_g_K": 0.812, "mean_on_site_force_constant_N_per_m": {"Mg": 204, "Al": 365, "O": 222, "N": 337}, "rms_displacement_along_one_axis_at_298_K_Å": {"Mg": 0.071, "Al": 0.059, "O": 0.07, "N": 0.064}, "rms_displacement_along_one_axis_at_0_K_Å": {"Mg": 0.049, "Al": 0.042, "O": 0.052, "N": 0.049}, "rms_displacement_by_axis_at_298_K_Å": {"Mg": {"a": 0.069, "b": 0.068, "c": 0.075}, "Al": {"a": 0.058, "b": 0.06, "c": 0.06}, "O": {"a": 0.07, "b": 0.064, "c": 0.075}, "N": {"a": 0.062, "b": 0.068, "c": 0.062}}}, "structure": {"cell": {"a": 5.525, "b": 6.355, "c": 5.062}, "sites": [["Mg", "4a", 0.0829, 0.1343, 0], ["Al", "4a", 0.0867, 0.6143, 0.0067], ["O", "4a", 0.067, 0.1382, 0.6016], ["N", "4a", 0.0975, 0.6105, 0.6374]], "relaxed_in": "r²SCAN", "starting_structure": "a calculated one from the Open Quantum Materials Database"}, "ground_state": {"method": "r²SCAN", "program": "dft", "energy_above_hull_meV_per_atom": 85, "magnetic_order": "none"}, "notes_on_the_results": {"notes": ["The zone's boundary is listed only where a wave doubles the cell. The softest mode there has 50% of its kinetic energy on Al, 26% on N and 14% on Mg, and moves the atoms mostly along a."]}, "run_times": {"this_property": ["r²SCAN single point, 25 runs (16 atoms, 64 k-points): 16 to 18 s each on 4 vCPUs (AMD EPYC), summing to 6.8 min.", "r²SCAN single point, 84 runs (32 atoms, 32 k-points): 8 to 27 s each on 16 vCPUs, summing to 19 min.", "r²SCAN single point, 48 runs (64 atoms, 16 k-points): 13 to 50 s each on 16 vCPUs, summing to 25 min.", "r²SCAN DFPT permittivity and Born charges with their ground state (16 atoms, 48 k-points, further k-points of its own for the field's response): 17 s on 16 vCPUs (AMD EPYC).", "phonopy, phonon spectrum and thermal properties from given force constants (16 atoms): 3 s on 4 vCPUs (AMD EPYC).", "phonopy, phonon density of states from given force constants (16 atoms): 3 s on 4 vCPUs (AMD EPYC).", "phonopy, phonon dispersion from given force constants (16 atoms): 2 s on 4 vCPUs (AMD EPYC).", "Together these used 12 vCPU-hours."]}}